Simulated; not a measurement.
{"formula": "Ni5Pd", "space_group": "Pmmn", "property": "band gap", "method": {"name": "HSE06, without phonons or spin–orbit coupling", "program": "dft", "known_error": "In our tests HSE06 closed several narrow gaps, of up to 0.3 eV, and an optical one of 0.75 eV. A zero can also be false where the real crystal has a lower symmetry."}, "notes": ["The remaining notes are on the crystal's structure and ground state.", "r²SCAN can give a metal moments that are too large, or that the real one lacks, and can choose the wrong order."], "structure": {"origin_choice": 2, "cell": {"a": 3.545, "b": 7.578, "c": 5.07}, "sites": [["Ni", "2a", 0.25, 0.25, 0.1237], ["Ni", "4e", 0.25, 0.5776, 0.118], ["Ni", "4e", 0.25, 0.5839, 0.6352], ["Pd", "2a", 0.25, 0.25, 0.6252]], "relaxed_in": "r²SCAN", "starting_structure": "a calculated one from the Alexandria database"}, "values": {"band_gap_eV": 0.0}, "ground_state": {"method": "r²SCAN", "program": "dft", "energy_above_hull_meV_per_atom": 36, "band_gap_eV": 0.0, "magnetic_order": "ferromagnetic"}, "notes_on_the_results": {"notes": ["Neither spin has a gap at the Fermi level in HSE06."]}, "run_times": {"this_property": ["HSE06 single point with band energies (12 atoms, 108 k-points, bands at 14 k-points, spin-polarised): 98 s on 16 vCPUs (AMD EPYC).", "HSE06 single point (12 atoms, 108 k-points, spin-polarised): 67 s on 16 vCPUs (AMD EPYC).", "Together these used 44 vCPU-minutes."]}}